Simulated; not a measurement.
{"formula": "Y2PaMoO8", "space_group": "Cmmm", "property": "relaxed structure and formation energy", "method": {"name": "r²SCAN", "program": "dft", "known_error": "On compounds of Pa to Cm in our tests, with or without rVV10, it missed over 50 measured formation enthalpies by 0.07 to 0.08 eV per atom and 147 volumes by 2.2% on average. Its competing phases and elements may have used any of our builds. Put on one zero, their energies agreed within 0.13 meV per atom in nine of ten, but about one magnetic run in fifty ended in another state."}, "notes": ["A learned potential took the relaxation's first steps, and DFT finished it. No distortion of lower symmetry was looked for, except any that an order of spins or orbitals brings, so the crystal may be unstable against one.", "The values with spin–orbit coupling rest on a further run, with no atom moved and the spins started along c. All the others leave it out. With Pa to Cm we haven't tested the coupling's effect on the formation energy against measurement, and it can differ much between functionals and between programs.", "The hull is built from a list of measured and predicted phases of these elements, in the same method. Most of those were relaxed by a learned potential and then loosely by DFT, which in a few left the potential's cell as it was.", "In our tests the cohesive energies of 22 transition metals missed by 0.4 eV per atom on average, and a compound carries its elements' errors in proportion.", "In our tests the cohesive energies of Th to Cm missed by up to 1 eV per atom.", "A label such as O1 counts that element's sites, in the structure's order.", "Our list of phases has no other structure of this formula, so none was compared.", "Few compounds of Pa have been made, so a missing competing phase is likelier than usual.", "Protactinium has no stable isotope, so this crystal is radioactive.", "Its gap is called direct or indirect in the zone of the magnetic cell, which is twice as large as the crystal's primitive cell and folds its bands.", "r²SCAN can choose the wrong magnetic order, or give one to a crystal that really has none."], "caution": "Some of these results are doubtful; see the notes after them.", "structure": {"cell": {"a": 6.964, "b": 7.124, "c": 6.795}, "sites": [["Y", "4k", 0, 0, 0.2565], ["Pa", "2b", 0.5, 0, 0], ["Mo", "2c", 0.5, 0, 0.5], ["O", "4g", 0.1975, 0, 0], ["O", "4h", 0.2293, 0, 0.5], ["O", "8n", 0, 0.3167, 0.2668]], "relaxed_in": "r²SCAN", "before_relaxation": {"source": "a calculated one from the Alexandria database", "space_group": "Cmmm", "cell": {"a": 7.034, "b": 7.217, "c": 6.854}, "sites": [["Y", "4k", 0, 0, 0.2557], ["Pa", "2b", 0.5, 0, 0], ["Mo", "2c", 0.5, 0, 0.5], ["O", "4g", 0.1987, 0, 0], ["O", "4h", 0.2262, 0, 0.5], ["O", "8n", 0, 0.317, 0.2646]]}}, "values": {"formation_energy_eV_per_atom": -3.33, "energy_above_hull_meV_per_atom": 147, "cohesive_energy_eV_per_atom": 6.91, "band_gap_eV": 0.91, "gap_is_direct": false, "least_direct_gap_eV": 0.92, "density_g_per_cm3": 6.23, "volume_Å3_per_atom": 14.05, "magnetic_order": "antiferromagnetic", "kind_of_order_is_decided_in_this_method": true, "net_moment_μB_per_formula_unit": 0.0, "formation_energy_with_spin_orbit_eV_per_atom": -3.34, "band_gap_with_spin_orbit_eV": 0.91, "dimensions_of_bonding": 3, "is_polar": false, "nearest_neighbours_Å": {"Mo–O": 1.88, "Pa–O": 2.11, "Y–O": 2.22}, "neighbours": {"Y": "6 O (2 at 2.22, 2 at 2.26 and 2 at 2.30 Å) [YO₆ octahedron, angles 77 to 98°]", "Pa": "6 O (2 at 2.11 and 4 at 2.23 Å) [PaO₆ octahedron, angles 72 to 108°]", "Mo": "6 O (2 at 1.88 and 4 at 2.05 Å) [MoO₆ octahedron, angles 79 to 101°]", "O1": "1 Pa at 2.11 Å and 2 Y at 2.22 Å", "O2": "1 Mo at 1.88 Å and 2 Y at 2.30 Å", "O3": "1 Mo at 2.05 Å, 1 Pa at 2.23 Å and 1 Y at 2.26 Å"}, "shortest_distances_of_other_pairs_Å": {"Y–Y": 3.31, "Pa–Mo": 3.4, "Y–Mo": 3.85, "Y–Pa": 3.89}, "lowest_mixture_of_other_formulas": [{"formula": "YPaO4", "space_group": "I4_1/amd", "share_of_atoms": 0.5, "formation_energy_eV_per_atom": -4.019, "structure_is_from": "the Materials Project"}, {"formula": "Y2MoO6", "space_group": "C2/c", "share_of_atoms": 0.375, "formation_energy_eV_per_atom": -3.21, "structure_is_from": "the Materials Project"}, {"formula": "MoO2", "space_group": "P2_1/c", "share_of_atoms": 0.125, "formation_energy_eV_per_atom": -2.11, "structure_is_from": "the Materials Project"}], "energy_above_that_mixture_meV_per_atom": 147}, "notes_on_the_results": {"notes": ["Through its 6 O, Y shares edges with 2 Y, and corners with 4 Pa and 4 Mo. Through its 6 O, Pa shares edges with 2 Mo, and corners with 8 Y. Through its 6 O, Mo shares edges with 2 Pa, and corners with 8 Y.", "The formation energy is relative to hcp Y (ferromagnetic in r²SCAN, unlike the real metal; the moments lower that metal by about 40 meV per Y atom), tetragonal Pa, bcc Mo and O₂ molecules.", "Without a U, the gap in r²SCAN of a compound with moments on an open d shell can be several times too narrow."]}, "run_times": {"relaxation_and_ground_state": ["The learned potential PET-MAD, first guess at the structure, which DFT may not use (12 atoms): 13 s on 4 vCPUs (AMD EPYC).", "r²SCAN single point, 6 runs (12 atoms): from 8 s (108 k-points, light settings) to 30 s (216 k-points, spin-polarised) on 4 vCPUs (Intel Xeon), summing to 98 s.", "r²SCAN single point, 7 runs (spin-polarised): from 6 s (24 atoms, 54 k-points, light settings) to 31 s (24 atoms, 108 k-points) on 16 vCPUs, summing to 2.2 min.", "r²SCAN relaxation (12 atoms, 108 k-points, spin-polarised, 6 steps): 17 s on 16 vCPUs (Intel Xeon).", "r²SCAN single point with band energies, 3 runs (24 atoms, spin-polarised): from 13 s (36 k-points, bands at 12 k-points) to 74 s (108 k-points, bands at 126 k-points) on 16 vCPUs (Intel Xeon), summing to 2.3 min.", "r²SCAN+SOC single point with band energies (24 atoms, 36 k-points, bands at 12 k-points): 23 s on 16 vCPUs (AMD EPYC).", "Together these used 90 vCPU-minutes."]}}